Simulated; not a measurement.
{"material": "β-AlIn₀.₅Ga₀.₅O₃/β-Al₁.₅In₀.₅O₃ on β-AlIn₀.₅Ga₀.₅O₃(010)", "family": "junctions of β-Ga₂O₃'s alloys", "design": {"substrate": "beta-AlIn0.5Ga0.5O3", "face": "010", "first": "beta-AlIn0.5Ga0.5O3", "second": "beta-Al1.5In0.5O3"}, "junction": "β-AlIn₀.₅Ga₀.₅O₃/β-Al₁.₅In₀.₅O₃ on β-AlIn₀.₅Ga₀.₅O₃(010)", "structure": "β-gallia", "substrate": "β-AlIn₀.₅Ga₀.₅O₃", "face": "(010)", "method": {"program": "dft", "version": "0.2.0 for most permittivities and relaxations of superlattices", "settings": "PAW at 520 eV. Each layer is relaxed in r²SCAN as a strained bulk crystal. Its band edges are those of a dielectric-dependent hybrid, which is PBE0 with its share of exact exchange set once to the inverse of the layer's electronic permittivity in r²SCAN. r²SCAN adds the shifts from a finer k-mesh and from spin–orbit coupling. The potentials at the atoms of an r²SCAN superlattice line up the two layers, whose middles are held while the interfaces relax, and the barriers are the mean of its two interfaces'."}, "check_against_measurements": {"summary": "The barrier for electrons was compared with 10 measured junctions of β-(Al,Ga)₂O₃ on β-Ga₂O₃ (Bhuiyan et al., 2020, 2021 and 2023; Wakabayashi et al., 2018), each a valence offset from photoemission plus measured gaps, with up to 52% Al, which was rounded to eighths. Its mean error was 0.07 eV in a value and 0.12 eV in a change between two junctions, but nine of the ten come from one laboratory and are uncertain by 0.15 to 0.2 eV, and four are on (100), which isn't offered here since its calculated value depends by up to 0.2 eV on where the alloy's cell is cut. The barrier for holes, on which the type of alignment rests, failed its check, and the face's effect, alloys with In or more Al, other substrates and the gaps are unchecked.", "properties": {"barrier for electrons": {"bar": "met", "least_change_taken_as_resolved": "0.2 eV"}}, "failed": {"barrier for holes": "an error in a change of 0.133 eV, against a bar of 0.06 and 0.125 for predicting no change"}}, "warnings": "An alloy is one small ordered cell, the interfaces are undoped, and the atoms don't vibrate. Whether a layer could be grown, or would relax its strain, separate or take another structure, is untested.", "definitions": "The barrier for electrons is the second layer's conduction edge less the first's, and that for holes is the first's valence edge less the second's. Of the four methods, the last is the result, and the only one that the check against measurements speaks of. The substrate only sets the lattice in the plane. Strain is positive under tension, against a lattice that in an alloy is interpolated linearly between calculated ones.", "barriers_from_the_first_layer_into_the_second_eV": {"r²SCAN": {"electrons": 0.689, "holes": 0.004}, "HSE06": {"electrons": 0.653, "holes": 0.025}, "dielectric-dependent hybrid": {"electrons": 0.728, "holes": 0.16}, "that hybrid with spin–orbit coupling": {"electrons": 0.728, "holes": 0.16}}, "calculated_alignment": "straddling (type I)", "layers": [{"material": "β-AlIn₀.₅Ga₀.₅O₃", "is_an_ordered_model_of_an_alloy": true, "strains_along_the_cell_vectors_in_the_plane_percent": [0.0, 0.0], "principal_strains_in_the_plane_percent": [0.0, 0.0], "strain_along_the_growth_percent": 0.36, "mean_bonds_A": {"In–O": 2.137, "Al–O": 1.979, "Al–O in tetrahedra": 1.792, "Ga–O in tetrahedra": 1.835}, "electronic_permittivity_r2scan": 3.44, "share_of_exact_exchange": 0.291, "orbitals_of_the_edges_r2scan": {"valence": {"O 2p": 0.969, "Al 3p": 0.018}, "conduction": {"O 2s": 0.265, "O 2p": 0.129, "In 5s": 0.235, "In 5p": 0.021, "Al 3s": 0.104, "Al 3p": 0.01, "Ga 4s": 0.233}}, "gap_eV": {"r²SCAN": 2.928, "HSE06": 4.001, "dielectric-dependent hybrid": 5.134, "that hybrid with spin–orbit coupling": 5.136}, "structure_before_relaxing_A": {"symbols": ["O", "O", "O", "O", "O", "O", "O", "O", "O", "O", "O", "O", "In", "In", "Al", "Al", "Al", "Al", "Ga", "Ga"], "cell": [[5.819, 0.0, 0.0], [-2.779204, 12.079406, 0.0], [0.0, 0.0, 3.068]], "positions": [[0.181521, 1.993102, 0.0], [2.795295, 2.089737, 0.0], [0.116998, 5.991385, 0.0], [2.922798, 6.088021, 0.0], [0.244502, 9.989669, 0.0], [2.858275, 10.086304, 0.0], [4.3124, 0.048318, 1.534], [1.634103, 3.949966, 1.534], [4.247877, 4.046601, 1.534], [-1.20808, 8.032805, 1.534], [1.405693, 8.12944, 1.534], [-1.272604, 12.031088, 1.534], [3.046905, 4.106998, 0.0], [-0.007108, 7.972408, 0.0], [1.382493, 1.932705, 1.534], [1.657303, 10.146701, 1.534], [4.375977, 1.087147, 0.0], [-1.33618, 10.99226, 0.0], [0.053422, 4.952557, 1.534], [2.986375, 7.12685, 1.534]]}, "structure_after_relaxing_A": {"symbols": ["O", "O", "O", "O", "O", "O", "O", "O", "O", "O", "O", "O", "In", "In", "Al", "Al", "Al", "Al", "Ga", "Ga"], "cell": [[5.819, 0.0, 0.0], [-2.779204, 12.079406, 0.0], [0.0, 0.0, 3.079194]], "positions": [[0.170277, 1.745842, 0.0], [2.750818, 1.848181, 0.0], [0.144945, 5.890488, 0.0], [2.894851, 6.188918, -0.0], [0.288978, 10.231225, -0.0], [2.86952, 10.333564, -0.0], [4.333233, 0.110347, 1.539597], [1.476904, 3.695236, 1.539597], [4.344047, 3.929458, 1.539597], [-1.304251, 8.149948, 1.539597], [1.562893, 8.38417, 1.539597], [-1.293437, 11.969059, 1.539597], [2.964664, 4.017843, -0.0], [0.075132, 8.061563, 0.0], [1.314176, 1.727732, 1.539597], [1.72562, 10.351674, 1.539597], [4.361218, 1.000508, -0.0], [-1.321421, 11.078898, 0.0], [0.050534, 4.875117, 1.539597], [2.989263, 7.204289, 1.539597]]}}, {"material": "β-Al₁.₅In₀.₅O₃", "is_an_ordered_model_of_an_alloy": true, "strains_along_the_cell_vectors_in_the_plane_percent": [0.81, 0.91], "principal_strains_in_the_plane_percent": [0.8, 0.95], "strain_along_the_growth_percent": 0.04, "mean_bonds_A": {"In–O": 2.147, "Al–O": 1.976, "Al–O in tetrahedra": 1.779}, "electronic_permittivity_r2scan": 3.22, "share_of_exact_exchange": 0.31, "orbitals_of_the_edges_r2scan": {"valence": {"O 2p": 0.969, "Al 3p": 0.02}, "conduction": {"O 2s": 0.279, "O 2p": 0.092, "In 5s": 0.326, "In 5p": 0.019, "Al 3s": 0.274, "Al 3p": 0.009}}, "gap_eV": {"r²SCAN": 3.621, "HSE06": 4.679, "dielectric-dependent hybrid": 6.022, "that hybrid with spin–orbit coupling": 6.024}, "structure_before_relaxing_A": {"symbols": ["O", "O", "O", "O", "O", "O", "O", "O", "O", "O", "O", "O", "In", "In", "Al", "Al", "Al", "Al", "Al", "Al"], "cell": [[5.819, 0.0, 0.0], [-2.779204, 12.079406, 0.0], [0.0, 0.0, 3.019177]], "positions": [[0.181521, 1.993102, 0.0], [2.795295, 2.089737, 0.0], [0.116998, 5.991385, 0.0], [2.922798, 6.088021, 0.0], [0.244502, 9.989669, 0.0], [2.858275, 10.086304, 0.0], [4.3124, 0.048318, 1.509588], [1.634103, 3.949966, 1.509588], [4.247877, 4.046601, 1.509588], [-1.20808, 8.032805, 1.509588], [1.405693, 8.12944, 1.509588], [-1.272604, 12.031088, 1.509588], [3.046905, 4.106998, 0.0], [-0.007108, 7.972408, 0.0], [1.382493, 1.932705, 1.509588], [1.657303, 10.146701, 1.509588], [4.375977, 1.087147, 0.0], [-1.33618, 10.99226, 0.0], [0.053422, 4.952557, 1.509588], [2.986375, 7.12685, 1.509588]]}, "structure_after_relaxing_A": {"symbols": ["O", "O", "O", "O", "O", "O", "O", "O", "O", "O", "O", "O", "In", "In", "Al", "Al", "Al", "Al", "Al", "Al"], "cell": [[5.819, 0.0, 0.0], [-2.779204, 12.079406, 0.0], [0.0, 0.0, 3.036124]], "positions": [[0.163787, 1.765208, 0.0], [2.755107, 1.894876, 0.0], [0.159428, 5.790828, 0.0], [2.880368, 6.288578, -0.0], [0.284689, 10.18453, -0.0], [2.876009, 10.314198, -0.0], [4.320776, 0.097485, 1.518062], [1.436975, 3.746905, 1.518062], [4.35544, 4.039359, 1.518062], [-1.315644, 8.040047, 1.518062], [1.602822, 8.332501, 1.518062], [-1.28098, 11.981921, 1.518062], [2.952134, 4.089075, -0.0], [0.087662, 7.990331, 0.0], [1.326659, 1.755163, 1.518062], [1.713137, 10.324243, 1.518062], [4.356395, 1.015877, 0.0], [-1.316598, 11.063529, -0.0], [0.050957, 4.867305, 1.518062], [2.988839, 7.212101, 1.518062]]}}], "superlattice": {"thicknesses_A": {"β-Al₁.₅In₀.₅O₃": 10.6, "β-AlIn₀.₅Ga₀.₅O₃": 10.8}, "atoms_held": [2, 5, 9, 12, 16, 19, 22, 25, 29, 32, 36, 39, 44, 47, 50, 53, 58, 61, 64, 67, 71, 74, 78, 81, 85, 88, 93, 96, 100, 103, 107, 110, 113, 116, 121, 124, 127, 130, 135, 138], "structure_before_relaxing_A": {"symbols": ["O", "O", "O", "O", "O", "O", "O", "O", "O", "O", "O", "O", "O", "O", "O", "O", "O", "O", "O", "O", "O", "O", "O", "O", "O", "O", "O", "O", "O", "O", "O", "O", "O", "O", "O", "O", "O", "O", "O", "O", "O", "O", "In", "In", "In", "In", "In", "In", "In", "Al", "Al", "Al", "Al", "Al", "Al", "Al", "Al", "Al", "Al", "Al", "Al", "Al", "Al", "Al", "Al", "Al", "Al", "Al", "Al", "Al", "O", "O", "O", "O", "O", "O", "O", "O", "O", "O", "O", "O", "O", "O", "O", "O", "O", "O", "O", "O", "O", "O", "O", "O", "O", "O", "O", "O", "O", "O", "O", "O", "O", "O", "O", "O", "O", "O", "O", "O", "O", "O", "In", "In", "In", "In", "In", "In", "In", "Al", "Al", "Al", "Al", "Al", "Al", "Al", "Al", "Al", "Al", "Al", "Al", "Al", "Al", "Ga", "Ga", "Ga", "Ga", "Ga", "Ga", "Ga"], "cell": [[5.819, 0.0, 0.0], [-2.779204, 12.079406, 0.0], [0.0, 0.0, 21.403613]], "positions": [[0.163787, 1.765208, 0.0], [0.163787, 1.765208, 3.036124], [0.163787, 1.765208, 6.072248], [0.163787, 1.765208, 9.108372], [2.755107, 1.894876, 3.036124], [2.755107, 1.894876, 6.072248], [2.755107, 1.894876, 9.108372], [0.159428, 5.790828, 0.0], [0.159428, 5.790828, 3.036124], [0.159428, 5.790828, 6.072248], [0.159428, 5.790828, 9.108372], [2.880368, 6.288578, 3.036124], [2.880368, 6.288578, 6.072248], [2.880368, 6.288578, 9.108372], [0.284689, 10.18453, 0.0], [0.284689, 10.18453, 3.036124], [0.284689, 10.18453, 6.072248], [0.284689, 10.18453, 9.108372], [2.876009, 10.314198, 3.036124], [2.876009, 10.314198, 6.072248], [2.876009, 10.314198, 9.108372], [4.320776, 0.097485, 1.518062], [4.320776, 0.097485, 4.554186], [4.320776, 0.097485, 7.59031], [1.436975, 3.746905, 1.518062], [1.436975, 3.746905, 4.554186], [1.436975, 3.746905, 7.59031], [1.436975, 3.746905, 10.626434], [4.35544, 4.039359, 1.518062], [4.35544, 4.039359, 4.554186], [4.35544, 4.039359, 7.59031], [-1.315644, 8.040047, 1.518062], [-1.315644, 8.040047, 4.554186], [-1.315644, 8.040047, 7.59031], [-1.315644, 8.040047, 10.626434], [1.602822, 8.332501, 1.518062], [1.602822, 8.332501, 4.554186], [1.602822, 8.332501, 7.59031], [-1.28098, 11.981921, 1.518062], [-1.28098, 11.981921, 4.554186], [-1.28098, 11.981921, 7.59031], [-1.28098, 11.981921, 10.626434], [2.952134, 4.089075, 0.0], [2.952134, 4.089075, 3.036124], [2.952134, 4.089075, 6.072248], [2.952134, 4.089075, 9.108372], [0.087662, 7.990331, 3.036124], [0.087662, 7.990331, 6.072248], [0.087662, 7.990331, 9.108372], [1.326659, 1.755163, 1.518062], [1.326659, 1.755163, 4.554186], [1.326659, 1.755163, 7.59031], [1.713137, 10.324243, 1.518062], [1.713137, 10.324243, 4.554186], [1.713137, 10.324243, 7.59031], [1.713137, 10.324243, 10.626434], [4.356395, 1.015877, 0.0], [4.356395, 1.015877, 3.036124], [4.356395, 1.015877, 6.072248], [4.356395, 1.015877, 9.108372], [-1.316598, 11.063529, 3.036124], [-1.316598, 11.063529, 6.072248], [-1.316598, 11.063529, 9.108372], [0.050957, 4.867305, 1.518062], [0.050957, 4.867305, 4.554186], [0.050957, 4.867305, 7.59031], [2.988839, 7.212101, 1.518062], [2.988839, 7.212101, 4.554186], [2.988839, 7.212101, 7.59031], [2.988839, 7.212101, 10.626434], [0.170277, 1.745842, 12.166031], [0.170277, 1.745842, 15.245225], [0.170277, 1.745842, 18.324419], [2.750818, 1.848181, 12.166031], [2.750818, 1.848181, 15.245225], [2.750818, 1.848181, 18.324419], [2.750818, 1.848181, 0.0], [0.144945, 5.890488, 12.166031], [0.144945, 5.890488, 15.245225], [0.144945, 5.890488, 18.324419], [2.894851, 6.188918, 12.166031], [2.894851, 6.188918, 15.245225], [2.894851, 6.188918, 18.324419], [2.894851, 6.188918, 0.0], [0.288978, 10.231225, 12.166031], [0.288978, 10.231225, 15.245225], [0.288978, 10.231225, 18.324419], [2.86952, 10.333564, 12.166031], [2.86952, 10.333564, 15.245225], [2.86952, 10.333564, 18.324419], [2.86952, 10.333564, 0.0], [4.333233, 0.110347, 10.626434], [4.333233, 0.110347, 13.705628], [4.333233, 0.110347, 16.784822], [4.333233, 0.110347, 19.864016], [1.476904, 3.695236, 13.705628], [1.476904, 3.695236, 16.784822], [1.476904, 3.695236, 19.864016], [4.344047, 3.929458, 10.626434], [4.344047, 3.929458, 13.705628], [4.344047, 3.929458, 16.784822], [4.344047, 3.929458, 19.864016], [-1.304251, 8.149948, 13.705628], [-1.304251, 8.149948, 16.784822], [-1.304251, 8.149948, 19.864016], [1.562893, 8.38417, 10.626434], [1.562893, 8.38417, 13.705628], [1.562893, 8.38417, 16.784822], [1.562893, 8.38417, 19.864016], [-1.293437, 11.969059, 13.705628], [-1.293437, 11.969059, 16.784822], [-1.293437, 11.969059, 19.864016], [2.964664, 4.017843, 12.166031], [2.964664, 4.017843, 15.245225], [2.964664, 4.017843, 18.324419], [0.075132, 8.061563, 12.166031], [0.075132, 8.061563, 15.245225], [0.075132, 8.061563, 18.324419], [0.075132, 8.061563, 0.0], [1.314176, 1.727732, 10.626434], [1.314176, 1.727732, 13.705628], [1.314176, 1.727732, 16.784822], [1.314176, 1.727732, 19.864016], [1.72562, 10.351674, 13.705628], [1.72562, 10.351674, 16.784822], [1.72562, 10.351674, 19.864016], [4.361218, 1.000508, 12.166031], [4.361218, 1.000508, 15.245225], [4.361218, 1.000508, 18.324419], [-1.321421, 11.078898, 12.166031], [-1.321421, 11.078898, 15.245225], [-1.321421, 11.078898, 18.324419], [-1.321421, 11.078898, 0.0], [0.050534, 4.875117, 10.626434], [0.050534, 4.875117, 13.705628], [0.050534, 4.875117, 16.784822], [0.050534, 4.875117, 19.864016], [2.989263, 7.204289, 13.705628], [2.989263, 7.204289, 16.784822], [2.989263, 7.204289, 19.864016]]}, "structure_after_relaxing_A": {"symbols": ["O", "O", "O", "O", "O", "O", "O", "O", "O", "O", "O", "O", "O", "O", "O", "O", "O", "O", "O", "O", "O", "O", "O", "O", "O", "O", "O", "O", "O", "O", "O", "O", "O", "O", "O", "O", "O", "O", "O", "O", "O", "O", "In", "In", "In", "In", "In", "In", "In", "Al", "Al", "Al", "Al", "Al", "Al", "Al", "Al", "Al", "Al", "Al", "Al", "Al", "Al", "Al", "Al", "Al", "Al", "Al", "Al", "Al", "O", "O", "O", "O", "O", "O", "O", "O", "O", "O", "O", "O", "O", "O", "O", "O", "O", "O", "O", "O", "O", "O", "O", "O", "O", "O", "O", "O", "O", "O", "O", "O", "O", "O", "O", "O", "O", "O", "O", "O", "O", "O", "In", "In", "In", "In", "In", "In", "In", "Al", "Al", "Al", "Al", "Al", "Al", "Al", "Al", "Al", "Al", "Al", "Al", "Al", "Al", "Ga", "Ga", "Ga", "Ga", "Ga", "Ga", "Ga"], "cell": [[5.819, 0.0, 0.0], [-2.779204, 12.079406, 0.0], [0.0, 0.0, 21.403613]], "positions": [[0.166756, 1.756205, -0.019522], [0.165573, 1.763255, 3.032891], [0.163787, 1.765208, 6.072248], [0.16509, 1.758641, 9.118056], [2.756058, 1.892597, 3.035766], [2.755107, 1.894876, 6.072248], [2.750796, 1.881219, 9.102294], [0.153283, 5.840488, 0.054701], [0.158025, 5.794485, 3.043102], [0.159428, 5.790828, 6.072248], [0.160631, 5.839198, 9.04456], [2.880955, 6.283725, 3.043548], [2.880368, 6.288578, 6.072248], [2.889515, 6.284871, 9.107913], [0.285695, 10.206795, -0.001142], [0.283668, 10.187094, 3.034612], [0.284689, 10.18453, 6.072248], [0.282951, 10.196827, 9.119274], [2.873791, 10.316739, 3.032458], [2.876009, 10.314198, 6.072248], [2.872914, 10.319696, 9.120615], [4.32575, 0.101451, 1.511179], [4.320776, 0.097485, 4.554186], [4.323544, 0.098496, 7.593372], [1.434655, 3.739543, 1.512638], [1.436975, 3.746905, 4.554186], [1.434184, 3.742843, 7.592883], [1.4724, 3.706816, 10.642669], [4.364686, 4.018564, 1.518628], [4.35544, 4.039359, 4.554186], [4.35433, 4.030878, 7.593033], [-1.325227, 8.059162, 1.519029], [-1.315644, 8.040047, 4.554186], [-1.322876, 8.057244, 7.586854], [-1.325789, 8.054439, 10.636347], [1.604385, 8.338864, 1.511872], [1.602822, 8.332501, 4.554186], [1.60177, 8.33848, 7.595594], [-1.286847, 11.978819, 1.511315], [-1.28098, 11.981921, 4.554186], [-1.284305, 11.977817, 7.592983], [-1.28922, 11.976877, 10.64373], [2.958158, 4.053509, -0.000333], [2.954054, 4.082111, 3.03303], [2.952134, 4.089075, 6.072248], [2.947219, 4.079509, 9.10623], [0.085803, 7.996679, 3.033117], [0.087662, 7.990331, 6.072248], [0.076993, 8.02016, 9.113076], [1.323627, 1.747725, 1.507956], [1.326659, 1.755163, 4.554186], [1.328158, 1.74905, 7.597539], [1.714857, 10.332202, 1.508114], [1.713137, 10.324243, 4.554186], [1.717457, 10.327385, 7.592932], [1.717039, 10.336399, 10.64577], [4.358424, 1.009, -0.016154], [4.357775, 1.014354, 3.033052], [4.356395, 1.015877, 6.072248], [4.355237, 1.014375, 9.117274], [-1.31813, 11.065335, 3.032948], [-1.316598, 11.063529, 6.072248], [-1.320588, 11.07031, 9.118182], [0.05142, 4.863135, 1.534825], [0.050957, 4.867305, 4.554186], [0.047974, 4.859923, 7.572418], [2.987876, 7.215427, 1.535148], [2.988839, 7.212101, 4.554186], [2.98768, 7.21575, 7.59014], [2.982012, 7.217651, 10.618912], [0.166754, 1.752152, 12.177986], [0.170277, 1.745842, 15.245225], [0.168064, 1.748749, 18.321249], [2.748403, 1.861705, 12.176595], [2.750818, 1.848181, 15.245225], [2.749589, 1.851413, 18.323299], [2.752638, 1.872357, -0.001181], [0.15279, 5.882943, 12.166869], [0.144945, 5.890488, 15.245225], [0.144735, 5.883478, 18.332453], [2.891802, 6.234967, 12.100401], [2.894851, 6.188918, 15.245225], [2.891708, 6.194208, 18.331506], [2.887292, 6.237289, 0.055131], [0.28442, 10.215702, 12.159309], [0.288978, 10.231225, 15.245225], [0.290134, 10.227882, 18.324485], [2.870993, 10.326217, 12.175616], [2.86952, 10.333564, 15.245225], [2.871456, 10.331504, 18.321473], [2.871922, 10.323798, -0.019567], [4.324805, 0.105162, 10.643823], [4.329662, 0.106195, 13.707793], [4.333233, 0.110347, 16.784822], [4.32704, 0.10698, 19.857579], [1.476049, 3.700851, 13.711361], [1.476904, 3.695236, 16.784822], [1.479372, 3.702847, 19.858255], [4.3317, 3.943175, 10.635111], [4.3356, 3.944027, 13.701697], [4.344047, 3.929458, 16.784822], [4.334832, 3.948106, 19.865295], [-1.305432, 8.138382, 13.707056], [-1.304251, 8.149948, 16.784822], [-1.295879, 8.128845, 19.864698], [1.600203, 8.34235, 10.642902], [1.560872, 8.37864, 13.707922], [1.562893, 8.38417, 16.784822], [1.560015, 8.375615, 19.858864], [-1.290518, 11.969802, 13.708065], [-1.293437, 11.969059, 16.784822], [-1.288036, 11.972995, 19.857628], [2.95272, 4.04927, 12.170541], [2.964664, 4.017843, 15.245225], [2.963171, 4.024814, 18.321542], [0.071785, 8.049475, 12.163689], [0.075132, 8.061563, 15.245225], [0.076553, 8.053481, 18.321655], [0.080307, 8.024596, -0.000594], [1.318587, 1.740261, 10.64586], [1.319261, 1.730709, 13.70746], [1.314176, 1.727732, 16.784822], [1.316798, 1.735636, 19.85414], [1.727472, 10.345615, 13.712461], [1.72562, 10.351674, 16.784822], [1.721961, 10.344084, 19.853665], [4.356863, 1.008502, 12.175683], [4.361218, 1.000508, 15.245225], [4.359577, 1.002751, 18.321452], [-1.322345, 11.076065, 12.174537], [-1.321421, 11.078898, 15.245225], [-1.319658, 11.076945, 18.321574], [-1.319658, 11.070698, -0.015943], [0.040654, 4.881055, 10.618645], [0.048164, 4.876283, 13.707348], [0.050534, 4.875117, 16.784822], [0.050132, 4.878033, 19.882404], [2.98612, 7.193786, 13.685357], [2.989263, 7.204289, 16.784822], [2.988737, 7.199089, 19.882189]]}}, "run_times": ["r²SCAN relaxation of a strained layer in the DFT code, 2 runs (20 atoms): 15 to 27 s each on 16 vCPUs (AMD EPYC).", "r²SCAN bands and permittivity of a strained layer in the DFT code, 2 runs (20 atoms): 46 to 97 s each on 16 vCPUs (AMD EPYC, Intel Xeon).", "r²SCAN, HSE06, dielectric-dependent hybrid and spin–orbit levels of a strained layer in the DFT code, 2 runs (20 atoms): 50 to 65 s each on 16 vCPUs (AMD EPYC).", "r²SCAN relaxation of the superlattice (140 atoms): 69 s on 16 vCPUs (AMD EPYC)."]}